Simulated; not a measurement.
{"formula": "SnSbO4", "space_group": "I4_1md", "property": "plasma frequency and Fermi velocity", "method": {"name": "r²SCAN", "program": "The DFT code and BoltzTraP2 26.3.1", "known_error": "In our tests on 28 metals, its plasma frequencies missed the measured ones by 13% in the median and were mostly too high, most of all in the magnets Fe and FeSn, at 1.7 and 2.6 times the measured."}, "notes": ["BoltzTraP2 interpolated the bands from 16144 irreducible k-points. The sums over the Fermi surface are at 300 K, without spin–orbit coupling. The plasma frequency is Drude's, unscreened. All electrons are taken to have one mean free path λ, which isn't calculated. Correlations that make electrons heavier are left out."], "caution": "The crystal's structure or ground state is in some doubt; see the notes after the results.", "values": {"plasma_frequency_eV": 1.86, "rms_fermi_velocity_1e5_m_per_s": 4.32, "resistivity_times_mean_free_path_1e-16_ohm_m2": 67.7, "lowest_plasma_frequency_eV": 1.11, "highest_plasma_frequency_eV": 2.14, "resistivity_times_mean_free_path_along_best_axis_1e-16_ohm_m2": 53.1, "resistivity_times_mean_free_path_along_worst_axis_1e-16_ohm_m2": 150}, "structure": {"cell": {"a": 6.863, "c": 6.545}, "sites": [["Sn", "4a", 0, 0, 0], ["Sb", "4a", 0, 0, 0.4996], ["O", "8b", 0, 0.1925, 0.2472], ["O", "8b", 0, 0.1949, 0.753]], "relaxed_in": "r²SCAN", "starting_structure": "a calculated one from the Alexandria database"}, "ground_state": {"method": "r²SCAN", "program": "dft", "energy_above_hull_meV_per_atom": 154, "magnetic_order": "none"}, "notes_on_the_results": {"notes": ["The plasma frequency is 2.14 eV in the ab plane and 1.11 along c, with a root mean square of 1.86. On their own k-mesh, these sums have 0.091 states per eV and atom at the Fermi level.", "The resistivity times λ is 53.1 × 10⁻¹⁶ Ω m² in the ab plane and 150 along c, with a harmonic mean of 67.7.", "The remaining notes are on the crystal's structure and ground state.", "By the formula's charges, its Sb has a partly filled s shell, so in the real crystal those ions may split into two valences and open a gap. In our tests BaBiO₃, SrBiO₃ and BiO₂ were metals with one Bi site, but had gaps in lower forms with two."]}, "run_times": {"this_property": ["r²SCAN single point with band energies (12 atoms, 7×7×7 k-mesh, bands at 59 k-points): 33 s on 4 vCPUs (Intel Xeon).", "r²SCAN single point with band energies, 23 runs (12 atoms, 7×7×7 k-mesh): from 11 s (bands at 349 k-points) to 87 s (bands at 1,865 k-points) on 16 vCPUs, summing to 12 min.", "BoltzTraP2, band interpolation and Boltzmann transport, 5 runs (12 atoms, 2 bands): from 3 s (59 irreducible k-points) to 26 s (2,055 irreducible k-points) on 4 vCPUs (Intel Xeon), summing to 42 s.", "BoltzTraP2, band interpolation and Boltzmann transport, 2 runs (12 atoms, 2 bands): 3.0 min (5,593 irreducible k-points) and 24 min (16,144 irreducible k-points) on 32 vCPUs (AMD EPYC).", "Together these used 18 vCPU-hours."]}}